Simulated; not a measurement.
{"formula": "Ca2SnP", "space_group": "Cmcm", "property": "plasma frequency and Fermi velocity", "method": {"name": "r²SCAN+rVV10", "program": "The DFT code and BoltzTraP2 26.3.1", "known_error": "In our tests on 28 metals, its plasma frequencies missed the measured ones by 13% in the median and were mostly too high, most of all in the magnets Fe and FeSn, at 1.7 and 2.6 times the measured."}, "notes": ["BoltzTraP2 interpolated the bands from 432 irreducible k-points. The sums over the Fermi surface are at 300 K, without spin–orbit coupling. The plasma frequency is Drude's, unscreened. All electrons are taken to have one mean free path λ, which isn't calculated. Correlations that make electrons heavier are left out."], "structure": {"cell": {"a": 4.093, "b": 20.269, "c": 5.408}, "sites": [["Ca", "4c", 0, 0.0933, 0.25], ["Ca", "4c", 0, 0.2856, 0.25], ["Sn", "4c", 0, 0.4558, 0.25], ["P", "4c", 0, 0.6866, 0.25]], "relaxed_in": "r²SCAN+rVV10", "starting_structure": "a calculated one from the Open Quantum Materials Database"}, "values": {"plasma_frequency_eV": 3.11, "rms_fermi_velocity_1e5_m_per_s": 6.88, "resistivity_times_mean_free_path_1e-16_ohm_m2": 39.9, "lowest_plasma_frequency_eV": 0.6, "highest_plasma_frequency_eV": 4.85, "resistivity_times_mean_free_path_along_best_axis_1e-16_ohm_m2": 18.6, "resistivity_times_mean_free_path_along_worst_axis_1e-16_ohm_m2": 477}, "ground_state": {"method": "r²SCAN+rVV10", "program": "dft", "energy_above_hull_meV_per_atom": 110, "magnetic_order": "none"}, "notes_on_the_results": {"notes": ["The plasma frequency is 4.85 eV along a, 2.26 along c and 0.60 along b, with a root mean square of 3.11. On their own k-mesh, these sums have 0.22 states per eV and atom at the Fermi level.", "The resistivity times λ is 18.6 × 10⁻¹⁶ Ω m² along a, 51.2 along c and 477 along b, with a harmonic mean of 39.9."]}, "run_times": {"this_property": ["r²SCAN+rVV10 single point with band energies, 5 runs (8 atoms, 200 k-points): from 9 s (bands at 68 k-points) to 16 s (bands at 320 k-points) on 16 vCPUs (AMD EPYC), summing to 68 s.", "BoltzTraP2, band interpolation and Boltzmann transport, 3 runs (8 atoms): from 3 s (4 bands, 68 irreducible k-points) to 4 s (5 bands, 432 irreducible k-points) on 4 vCPUs (Intel Xeon), summing to 10 s.", "Together these used 19 vCPU-minutes."]}}